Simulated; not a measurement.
{"formula": "BaNpF6", "space_group": "Fm-3m", "property": "effective masses", "method": {"name": "r²SCAN without spin–orbit coupling or phonons, as the bare bands' conductivity masses, averaged over each edge's carriers at 300 K", "program": "The DFT code and BoltzTraP2 26.3.1"}, "notes": ["The distance to the next band is the least at one k-point, among the states within 0.1 eV of the edge.", "A density-of-states mass is that of one band with both spins which would hold as many carriers.", "The moments are held in their order, which a real crystal may have lost at 300 K. Another order, even of nearly the same energy, can halve or double a heavy mass.", "Values are capped at 50 mₑ. A heavier mass is only rough, and the interpolation's noise can make it far too light.", "In reality an actinide's 5f bands are much changed by spin–orbit coupling and by correlation, which are left out, so the figures for any edge that is made of them are only a rough guide.", "The remaining notes are on the crystal's structure and ground state.", "A partly filled 5f shell has several states in r²SCAN, and a calculation can end in one that is up to 0.1 eV per atom above the lowest, with another gap and another ranking of the magnetic orders.", "The ground state's moments on neptunium are the spins alone, without the orbital moments that spin–orbit coupling brings. The real moments on neptunium, and their order, may be quite different, or they may vanish.", "r²SCAN puts the filled 5f levels of neptunium too high and the empty ones too low, so the real gap may be much wider than r²SCAN's, as it was by 1.5 to 2 eV in our tests of three dioxides.", "With spin–orbit coupling a gap in r²SCAN is usually too narrow, so it needn't be nearer the real one than the gap without.", "r²SCAN can choose the wrong magnetic order, or give one to a crystal that really has none."], "caution": "Some of these results are doubtful; see the notes after them.", "structure": {"cell": {"a": 9.533}, "sites": [["Ba", "4a", 0, 0, 0], ["Np", "4b", 0.5, 0.5, 0.5], ["F", "24e", 0.2722, 0, 0]], "relaxed_in": "r²SCAN", "starting_structure": "a calculated one from the Open Quantum Materials Database"}, "values": {"electron_mass_mₑ": "over 50", "electron_density_of_states_mass_mₑ": 27, "effective_density_of_conduction_states_at_300_K_per_cm3": 3.5e+21, "conduction_bottom_at": "Γ", "distance_to_the_next_conduction_band_of_its_spin_eV": 0.21, "distance_to_the_conduction_bottom_of_the_other_spin_eV": 0.23, "hole_mass_mₑ": "over 50", "hole_density_of_states_mass_mₑ": 47, "effective_density_of_valence_states_at_300_K_per_cm3": 8.1e+21, "valence_top_at": "L", "distance_to_the_next_valence_band_of_its_spin_eV": 0.0, "distance_to_the_valence_top_of_the_other_spin_eV": "over 3"}, "ground_state": {"method": "r²SCAN", "program": "dft", "energy_above_hull_meV_per_atom": 66, "magnetic_order": "ferromagnetic", "kind_of_order_is_decided_in_this_method": false}, "notes_on_the_results": {"notes": ["The conduction band comes within 0.02 eV of its bottom at L too.", "Electrons, whose edge lies at Γ: 2800 mₑ in all directions. Their band comes within 0.02 eV of that edge at L, where the gap counts as direct. Their density-of-states mass, that of one band with both spins which would hold as many carriers as all their valleys do, is 27.0 mₑ. At the edge's own wavevector, the next band of its spin lies 0.29 eV higher. Among the states within 0.1 eV of the edge, that vertical distance falls to about 0.21 eV. The other spin's edge lies about 0.23 eV higher.", "Holes, whose edge lies at L: 580 mₑ in all directions. Their density-of-states mass, that of one band with both spins which would hold as many carriers as all their valleys do, is 46.9 mₑ. At the edge's own wavevector, the next band of its spin lies 0.03 eV lower. Among the states within 0.1 eV of the edge, that vertical distance falls to zero. The other spin's edge lies about 3.32 eV lower.", "The gap of these bands, 2.09 eV, is well under HSE06's, 4.26, so their edges may be other states than the real ones, or have other shapes.", "The remaining notes are on the crystal's structure and ground state.", "The magnetic order is undecided, since the lowest states are too close to rank with confidence."], "on_the_method": {"known_error": "We have no test on magnets or on bands as narrow as its electrons' and holes', whose masses depend strongly on the functional, and whose real carriers often hop as small polarons."}}, "run_times": {"this_property": ["r²SCAN single point with band energies, 2 runs (8 atoms, 6×6×6 k-mesh, spin-polarised): 25 s (bands at 16 k-points) and 51 s (bands at 36 k-points) on 4 vCPUs (Intel Xeon).", "r²SCAN single point with band energies, 2 runs (8 atoms, 6×6×6 k-mesh, bands at 320 k-points, spin-polarised): 23 to 46 s each on 16 vCPUs (Intel Xeon).", "BoltzTraP2, band interpolation and Boltzmann transport (8 atoms, 8 bands, 16 irreducible k-points): 6 s on 4 vCPUs (AMD EPYC).", "Together these used 24 vCPU-minutes."]}}